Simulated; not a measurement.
{"formula": "Pt4GeSi", "space_group": "P4/mmm", "property": "relaxed structure and formation energy", "method": {"name": "r²SCAN", "program": "our DFT code", "known_error": "On alloys and other crystals with few anions or none in our tests, it missed measured formation enthalpies by 0.05 eV per atom and volumes by 1.5% on average. Its competing phases and elements may have used any of our builds. Put on one zero, their energies agreed within 0.13 meV per atom in nine of ten, but about one magnetic run in fifty ended in another state."}, "notes": ["A learned potential took the relaxation's first steps, and DFT finished it. No distortion of lower symmetry was looked for, except any that an order of spins or orbitals brings, so the crystal may be unstable against one.", "The values with spin–orbit coupling rest on a further run, with no atom moved. All the others leave it out. In our tests on six compounds, our DFT code and VASP differed by 0.01 eV per atom on average in the coupling's effect on the formation energy.", "The hull is built from a list of measured and predicted phases of these elements, in the same method. Most of those were relaxed by a learned potential and then loosely by DFT, which in a few left the potential's cell as it was.", "In our tests the cohesive energies of 22 transition metals missed by 0.4 eV per atom on average, and a compound carries its elements' errors in proportion.", "The states at the Fermi level are averaged over about 0.1 eV.", "The formation energy is relative to fcc Pt, diamond Ge and diamond Si.", "Our list of phases has no other structure of this formula, so none was compared."], "values": {"formation_energy_eV_per_atom": -0.601, "energy_above_hull_meV_per_atom": 0, "cohesive_energy_eV_per_atom": 5.81, "band_gap_eV": 0.0, "states_at_fermi_level_per_eV_per_atom": 0.24, "unenhanced_sommerfeld_coefficient_mJ_per_K2_per_mol_of_atoms": 0.58, "density_g_per_cm3": 15.2, "volume_Å3_per_atom": 16.04, "magnetic_order": "none", "formation_energy_with_spin_orbit_eV_per_atom": -0.56, "band_gap_with_spin_orbit_eV": 0.0, "states_at_fermi_level_with_spin_orbit_per_eV_per_atom": 0.25, "dimensions_of_bonding": 3, "is_polar": false, "nearest_neighbours_Å": {"Pt–Si": 2.47, "Pt–Ge": 2.55}, "neighbours": {"Pt": "2 Si at 2.47 Å, 2 Ge at 2.55 Å and 5 Pt (4 at 2.79 and 1 at 2.95 Å)", "Ge": "8 Pt at 2.55 Å [cube]", "Si": "8 Pt at 2.47 Å [cube]"}, "shortest_distances_of_other_pairs_Å": {"Ge–Ge": 3.95, "Si–Si": 3.95}, "lowest_mixture_of_other_formulas": [{"formula": "Pt2Ge", "space_group": "I4/mmm", "share_of_atoms": 0.5, "formation_energy_eV_per_atom": -0.428, "structure_is_by_analogy": true}, {"formula": "Pt2Si", "space_group": "I4/mmm", "share_of_atoms": 0.5, "formation_energy_eV_per_atom": -0.769, "structure_is_from": "the Materials Project"}], "energy_above_that_mixture_meV_per_atom": -3}, "structure": {"cell": {"a": 3.953, "c": 6.161}, "sites": [["Pt", "4i", 0, 0.5, 0.2607], ["Ge", "1a", 0, 0, 0], ["Si", "1d", 0.5, 0.5, 0.5]], "relaxed_in": "r²SCAN", "before_relaxation": {"source": "a calculated one from the Alexandria database", "space_group": "P4/mmm", "cell": {"a": 3.979, "c": 6.239}, "sites": [["Pt", "4i", 0, 0.5, 0.2614], ["Ge", "1a", 0, 0, 0], ["Si", "1d", 0.5, 0.5, 0.5]]}}, "notes_on_the_results": {"notes": ["The relaxed crystal is itself among the listed phases, one from Alexandria.", "No lower state came from starting with parallel spins."]}, "run_times": {"relaxation_and_ground_state": ["The learned potential PET-MAD, first guess at the structure, which DFT may not use (6 atoms): 16 s on 4 vCPUs (Intel Xeon).", "Our DFT code, r²SCAN single point, 5 runs (6 atoms): from 8 s (96 k-points, spin-polarised) to 13 s (968 k-points) on 4 vCPUs (AMD EPYC), summing to 51 s.", "Our DFT code, r²SCAN relaxation (6 atoms, 384 k-points, 5 steps): 13 s on 4 vCPUs (AMD EPYC).", "Our DFT code, r²SCAN relaxation (6 atoms, 968 k-points, 7 steps): 11 s on 16 vCPUs (AMD EPYC).", "Our DFT code, r²SCAN single point with band energies (6 atoms, 490 k-points, bands at 209 k-points): 15 s on 4 vCPUs (AMD EPYC).", "Our DFT code, r²SCAN single point with density of states (6 atoms, 216 k-points, 1,728-point k-mesh for the density of states): 17 s on 4 vCPUs (AMD EPYC).", "Our DFT code, r²SCAN+SOC single point with density of states (6 atoms, 216 k-points, 1,728-point k-mesh for the density of states): 15 s on 16 vCPUs (AMD EPYC).", "Together these used 14 vCPU-minutes."]}}